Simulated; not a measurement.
{"formula": "SrPb3I8", "space_group": "R-3m", "property": "one free layer's structure and bands, and the energy to peel it off the crystal", "method": {"name": "r²SCAN+rVV10, with HSE06 for the gap that is marked so", "program": "dft", "known_error": "In our tests its exfoliation energies lay within the wide scatter of measurements for three crystals and 35% under the one measurement for a fourth, the gaps of 11 monolayers were on average a fifth narrower than tunnelling spectra give on a substrate (which itself narrows them), and the ionisation energies of three dichalcogenides were within 0.15 eV of the usual values on a substrate, so that with the narrow gaps their affinities came out 0.4 to 0.6 eV too large, while wide-gap BN's ionisation energy was 1.5 eV too small. Those tests were all without HSE06."}, "notes": ["Here k is in the reciprocal vectors of the layer's cell.", "The layer's other figures leave out spin–orbit coupling.", "The shortest contact between the crystal's layers is I–I.", "The layer was relaxed with about 14 Å of vacuum between its images, keeping its symmetry, and wasn't tested for distortions or unstable vibrations. Its cell is converged to about 0.3% by its stress, with any steps made between relaxations in fixed cells.", "The space group and the ground state are the bulk crystal's, as are the sizes of the errors in the later notes, though their warnings about the method hold for the layer too.", "The remaining notes are on the crystal's structure and ground state.", "Without spin–orbit coupling, the gap in r²SCAN+rVV10 of a halide of Tl or Pb is typically about 10% too narrow.", "With spin–orbit coupling a gap in r²SCAN+rVV10 is usually too narrow, so it needn't be nearer the real one than the gap without."], "caution": "Some of these results are doubtful; see the notes after them.", "values": {"exfoliation_energy_meV_per_Å2": 10.6, "exfoliation_energy_meV_per_atom": 65, "layer_band_gap_eV": 3.14, "layer_gap_is_direct": false, "layer_least_direct_gap_eV": 3.53, "layer_valence_top_at": "a point near k = (0.31, 0.27)", "layer_conduction_bottom_at": "Γ", "layer_band_gap_hse06_eV": 3.5, "layer_band_gap_with_spin_orbit_eV": 2.39, "layer_ionisation_energy_eV": 6.72, "layer_electron_affinity_eV": 3.58, "layer_magnetic_order": "none", "layer_thickness_between_outermost_nuclei_Å": 3.72, "layer_strain_when_freed_percent": 0.0, "layer_spacing_in_the_crystal_Å": 7.04, "shortest_contact_between_layers_Å": 4.26}, "structure": {"free_layer": {"layer_group_in_its_standard_setting": "p-3m1", "cell": {"a": 9.235, "b": 9.235, "gamma": 120.0}, "columns": ["element", "x", "y", "height_Å"], "atoms": [["Sr", 0.0, 0.0, 0.0], ["Pb", 0.0, 0.5, 0.0], ["Pb", 0.5, 0.0, 0.0], ["Pb", 0.5, 0.5, 0.0], ["I", 0.1683, 0.3366, -1.858], ["I", 0.1683, 0.8317, -1.858], ["I", 0.6634, 0.8317, -1.858], ["I", 0.6667, 0.3333, -1.856], ["I", 0.3333, 0.6667, 1.856], ["I", 0.3366, 0.1683, 1.858], ["I", 0.8317, 0.1683, 1.858], ["I", 0.8317, 0.6634, 1.858]], "relaxed_in": "r²SCAN+rVV10"}, "bulk_crystal": {"cell": {"a": 9.235, "c": 21.134}, "sites": [["Sr", "3a", 0, 0, 0], ["Pb", "9e", 0.5, 0, 0], ["I", "6c", 0, 0, 0.2455], ["I", "18h", 0.1651, 0.8349, 0.579]], "relaxed_in": "r²SCAN+rVV10", "starting_structure": "a calculated one from the Alexandria database"}}, "ground_state": {"method": "r²SCAN+rVV10", "program": "dft", "energy_above_hull_meV_per_atom": 5, "magnetic_order": "none"}, "notes_on_the_results": {"notes": ["Where the edges lie is less sure than the gap, since other valleys may come close.", "In HSE06, by the DFT code, at the same positions and without spin–orbit coupling, the layer's gap is 3.50 eV, indirect by 0.40 eV. The crystal's gap in HSE06 is 3.23 eV.", "In the DFT code's r²SCAN+rVV10, the layer's gap is 2.39 eV with spin–orbit coupling and 3.14 eV without."]}, "run_times": {"this_property": ["r²SCAN+rVV10 single point, 8 runs (12 atoms): from 15 s (9 k-points, cell with vacuum) to 33 s (36 k-points) on 4 vCPUs (Intel Xeon), summing to 2.8 min.", "r²SCAN+rVV10 single point (12 atoms, 36 k-points): 11 s on 16 vCPUs (Intel Xeon).", "r²SCAN+rVV10 relaxation in a fixed cell, 2 runs (12 atoms, 9 k-points, cell with vacuum): 10 s (4 steps) and 10 s (5 steps) on 16 vCPUs (Intel Xeon).", "r²SCAN+rVV10 single point with band energies, 8 runs (12 atoms, 9 k-points, cell with vacuum): from 37 s (bands at 44 k-points) to 76 s (bands at 99 k-points) on 16 vCPUs (Intel Xeon), summing to 6.7 min.", "HSE06 single point with band energies (12 atoms, 4 k-points, bands at 3 k-points, cell with vacuum): 27 s on 32 vCPUs (Intel Xeon).", "HSE06 single point with band energies (12 atoms, 3×3×3 k-mesh, bands at 4 k-points): 70 s on 16 vCPUs (Intel Xeon).", "r²SCAN+rVV10+SOC single point with band energies, 2 runs (12 atoms, 9 k-points, cell with vacuum): 31 s (with a search for the band edges over many further k-points) and 36 s (bands at 10 k-points) on 16 vCPUs (Intel Xeon).", "Together these used 3.0 vCPU-hours."]}}